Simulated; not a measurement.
{"material": "amorphous Ta₆₅Al₁₉Si₁₆ oxide", "family": "optical oxide films and glasses", "design": {"base": "Ta", "second": "Si", "second_percent": 16, "third": "Al", "third_percent": 19, "fourth": null, "fourth_percent": 0}, "nominal_atomic_percent": {"Al": 5.88, "O": 69.04, "Si": 4.95, "Ta": 20.12}, "method": "One cell of this glass, which learned potentials quenched from the melt and DFT then relaxed. One cell's values scatter about the glass's. Springs kept the hot anions from pairing. So fast a quench leaves more disorder than a real glass has, and the composition may really crystallise or unmix. VASP then calculated the cells in r²SCAN+rVV10 at one k-point, without spin. A cell counts as relaxed if no force is over 0.15 eV/Å. A learned potential proposes how the ions follow a strain or a field, and directions in which it slides are pinned. That can leave one cell's modulus a fifth too high. The moduli are Voigt's averages, an upper bound. Neighbours are counted within 1.32 times the cation's usual distance to its three nearest anions, and their means are over the cations. The mean bond length averages each kind of bond's median. The formation energy is from the elements' crystals and molecules, whose runs had their own cutoff and k-meshes, with no correction. The electrons' responses are plain r²SCAN's. The spectrum is of independent electrons on a finer mesh, with the empty bands raised by HSE06's shift. Tauc's line is fitted where α is 30,000 to 200,000 per cm, and no gap is given where it ends well below the cells' lowest transitions. The index is at 633 nm, from ε∞ in a finite field, with that spectrum's dispersion.", "check_against_measurements": {"summary": "Against measurements on dense films and bulk glasses of oxides and oxynitrides, this method's mean error, and its root-mean-square error in a change, were: density 1% low and 5% (45 cases); Young's modulus 18% low and 21% (29 cases); index 1% high and 3% (34 cases); dielectric constant κ 3% low and 37% (76 cases); Tauc gap 13% low and 23% (31 cases, and 1 with no value). Over amorphous materials of all sorts, they were 1% high and 2% for 50 bond lengths, and 1% high and 13% for 53 coordination numbers. No formation energy or thermal conductivity was compared.", "properties": {"density": {"bar": "met", "least_change_taken_as_resolved": "12%"}, "Young's modulus": {"bar": "missed, with an error in a change of 21% (23% among films), against a bar of 11% and 64% for predicting no change", "least_change_taken_as_resolved": "26%"}, "refractive index": {"bar": "missed, with an error in a change of 4.1% among films, against a bar of 3.5% and 19% for predicting no change", "least_change_taken_as_resolved": "7%"}, "dielectric constant κ": {"bar": "missed, with an error in a change of 37% (45% among films), against a bar of 15% and 90% for predicting no change", "least_change_taken_as_resolved": "57%"}, "Tauc gap": {"bar": "missed, with an error in a change of 23%, against a bar of 9% and 39% for predicting no change", "least_change_taken_as_resolved": "26%"}, "mean bond length": {"bar": "missed, with an error in a change of 2.7% among films, against a bar of 2% and 22% for predicting no change", "least_change_taken_as_resolved": "4%"}, "mean coordination number": {"bar": "missed, with an error in a change of 13% (15% among films), against a bar of 10% and 69% for predicting no change", "least_change_taken_as_resolved": "17%"}}}, "atoms_in_the_cell": {"Al": 6, "O": 69, "Si": 5, "Ta": 20}, "density_g_per_cm3": 6.417, "youngs_modulus_gpa": 96.753, "mean_coordination": 5.194, "mean_bond_length_angstrom": 1.887, "formation_energy_ev_per_atom": -3.04, "static_dielectric_constant": 12.818, "refractive_index": 1.958, "tauc_gap_ev": 4.732, "bulk_modulus_gpa": 68.867, "shear_modulus_gpa": 38.217, "electronic_dielectric_constant": 3.703, "hse06_gap_between_levels_at_gamma_ev": 4.593, "failures": [], "structure_from_the_learned_potential": {"cubic_cell_side_angstrom": 10.975, "positions_angstrom": {"Al": [[6.277, 7.945, 10.901], [5.008, 1.982, 6.268], [9.565, 9.663, 5.788], [2.041, 5.658, 6.742], [0.078, 5.033, 8.943], [10.252, 6.638, 6.214]], "O": [[2.359, 3.171, 3.371], [8.034, 4.105, 7.376], [3.591, 10.873, 10.94], [1.424, 10.154, 1.29], [2.957, 1.837, 8.751], [5.67, 1.463, 9.948], [1.31, 9.349, 7.106], [0.813, 0.847, 7.868], [3.231, 2.045, 6.181], [3.819, 9.196, 2.054], [1.249, 4.005, 1.114], [8.135, 6.627, 2.319], [3.225, 0.858, 2.335], [7.546, 6.837, 10.189], [2.576, 7.069, 1.17], [6.873, 4.809, 0.805], [6.699, 2.319, 5.654], [8.783, 6.828, 7.286], [9.388, 5.236, 9.665], [0.551, 9.875, 9.519], [10.502, 8.221, 5.593], [9.325, 0.956, 2.965], [5.205, 8.276, 9.573], [0.369, 5.979, 7.463], [7.492, 3.08, 10.016], [2.642, 4.253, 7.79], [7.136, 9.113, 1.007], [4.276, 5.355, 5.949], [10.39, 6.838, 0.869], [0.901, 0.983, 3.15], [9.78, 10.09, 7.494], [4.886, 4.586, 9.857], [7.832, 3.351, 3.632], [9.974, 10.319, 1.103], [6.801, 0.322, 3.19], [2.614, 10.51, 4.799], [1.168, 5.576, 3.045], [7.345, 10.371, 9.141], [9.338, 4.516, 1.756], [4.711, 1.493, 4.46], [3.613, 8.517, 6.064], [6.055, 8.81, 7.128], [6.934, 5.797, 4.481], [3.55, 9.919, 8.411], [5.239, 7.15, 1.056], [6.028, 2.362, 1.687], [7.789, 0.712, 0.649], [3.882, 3.122, 0.636], [1.125, 8.817, 3.539], [5.311, 0.529, 7.33], [7.812, 1.445, 7.785], [1.509, 4.335, 5.574], [9.741, 1.084, 9.955], [9.276, 2.285, 5.838], [9.674, 5.632, 4.861], [1.762, 6.856, 5.494], [10.615, 10.731, 4.851], [5.213, 3.272, 7.47], [6.078, 6.04, 7.92], [4.111, 6.852, 3.343], [0.259, 3.419, 8.253], [10.76, 3.477, 3.722], [5.131, 3.909, 3.59], [7.905, 10.232, 5.736], [1.019, 1.839, 5.484], [9.213, 9.332, 3.178], [1.128, 5.623, 10.194], [1.35, 1.547, 0.168], [3.344, 6.62, 7.954]], "Si": [[1.199, 4.273, 3.988], [3.964, 7.571, 1.876], [3.041, 10.455, 1.436], [0.322, 10.29, 7.938], [7.948, 2.637, 6.683]], "Ta": [[1.08, 5.947, 1.062], [4.351, 8.287, 7.887], [8.696, 5.893, 0.669], [5.892, 3.454, 0.086], [8.54, 5.125, 3.511], [6.297, 2.172, 3.497], [8.006, 10.378, 2.045], [7.79, 1.197, 9.844], [2.667, 1.274, 4.409], [4.495, 4.848, 8.054], [10.289, 1.742, 4.337], [10.973, 10.137, 2.932], [4.128, 0.558, 9.235], [2.364, 2.587, 1.419], [1.582, 2.506, 7.318], [6.928, 10.443, 7.295], [0.14, 0.157, 10.811], [5.095, 5.567, 4.332], [7.888, 5.749, 8.4], [1.826, 8.687, 5.427]]}}, "structure_relaxed_by_dft": {"cubic_cell_side_angstrom": 10.915, "positions_angstrom": {"Al": [[6.227, 7.939, 10.837], [5.008, 1.914, 6.28], [9.375, 9.541, 5.338], [2.003, 5.638, 6.754], [0.055, 5.011, 8.93], [10.163, 6.63, 6.236]], "O": [[2.326, 3.178, 3.357], [7.951, 4.134, 7.351], [3.622, 10.761, 10.851], [1.445, 10.103, 1.263], [2.874, 1.707, 8.676], [5.64, 1.451, 9.917], [1.183, 9.328, 7.039], [0.581, 0.84, 7.751], [3.216, 2.022, 6.168], [3.826, 9.162, 2.093], [1.188, 4.006, 1.106], [8.21, 6.549, 2.428], [3.241, 0.877, 2.31], [7.483, 6.821, 10.154], [2.559, 7.069, 1.194], [6.831, 4.828, 0.886], [6.674, 2.334, 5.638], [8.703, 6.866, 7.277], [9.318, 5.237, 9.623], [0.258, 9.771, 9.366], [10.431, 8.158, 5.504], [9.269, 0.915, 2.959], [5.18, 8.351, 9.532], [0.348, 5.976, 7.466], [7.438, 3.101, 9.998], [2.627, 4.21, 7.766], [7.14, 8.991, 1.051], [4.39, 5.251, 5.923], [10.322, 6.89, 0.848], [0.895, 1.05, 3.067], [9.467, 9.985, 7.235], [4.876, 4.616, 9.825], [7.886, 3.214, 3.588], [9.925, 10.186, 1.139], [6.712, 0.264, 3.172], [2.557, 10.465, 4.745], [1.135, 5.592, 3.04], [7.4, 10.308, 9.157], [9.358, 4.469, 1.655], [4.703, 1.438, 4.48], [3.605, 8.522, 6.04], [6.155, 8.768, 7.088], [7.004, 5.614, 4.446], [3.529, 9.815, 8.302], [5.206, 7.111, 1.034], [6.008, 2.314, 1.67], [7.744, 0.676, 0.715], [3.842, 3.136, 0.657], [1.125, 8.752, 3.491], [5.394, 0.47, 7.323], [7.812, 1.459, 7.781], [1.497, 4.335, 5.563], [9.677, 1.141, 9.995], [9.26, 2.326, 5.854], [9.676, 5.551, 4.939], [1.802, 6.827, 5.484], [10.619, 10.712, 4.824], [5.186, 3.192, 7.503], [5.991, 6.123, 7.901], [4.143, 6.8, 3.351], [0.252, 3.408, 8.235], [10.641, 3.524, 3.703], [5.122, 3.833, 3.53], [7.768, 10.256, 5.501], [1.015, 1.866, 5.413], [9.186, 9.305, 3.349], [1.139, 5.616, 10.139], [1.361, 1.502, 0.106], [3.329, 6.573, 7.863]], "Si": [[1.184, 4.284, 3.978], [3.957, 7.534, 1.898], [3.076, 10.409, 1.415], [0.067, 10.22, 7.779], [7.91, 2.659, 6.681]], "Ta": [[1.051, 5.966, 1.06], [4.426, 8.202, 7.786], [8.627, 5.908, 0.704], [5.851, 3.475, 0.123], [8.669, 4.977, 3.512], [6.273, 2.128, 3.483], [7.966, 10.287, 2.086], [7.715, 1.192, 9.843], [2.683, 1.298, 4.373], [4.472, 4.807, 8.006], [10.207, 1.749, 4.328], [0.071, 10.134, 2.884], [4.147, 0.484, 9.125], [2.296, 2.58, 1.388], [1.539, 2.451, 7.291], [7.109, 10.368, 7.238], [0.115, 0.11, 10.725], [5.161, 5.49, 4.29], [7.811, 5.768, 8.385], [1.778, 8.652, 5.392]]}}, "run_times": ["melt and quench on the learned potential PET-MAD-S 1.6 (with VASP's single points, to correct its pressure), 6 runs (100 to 101 atoms): 4,908 to 7,292 s each on 4 vCPUs (AMD EPYC).", "r²SCAN+rVV10 relaxation in VASP, 6 runs (100 to 101 atoms): 441 to 2,310 s each on 16 vCPUs (AMD EPYC, Intel Xeon).", "r²SCAN response to a field in VASP, 4 runs (100 atoms): 1,139 to 2,702 s each on 16 vCPUs (AMD EPYC, Intel Xeon).", "r²SCAN+rVV10 force constants in VASP, 4 runs (100 atoms): 452 to 895 s each on 16 vCPUs (AMD EPYC).", "r²SCAN+rVV10 elastic constants in VASP, 6 runs (100 to 101 atoms): 1,150 to 1,983 s each on 16 vCPUs (AMD EPYC).", "HSE06 levels in VASP, 4 runs (100 atoms): 178 to 291 s each on 16 vCPUs (AMD EPYC, Intel Xeon).", "r²SCAN optical spectrum in VASP, 4 runs (100 atoms): 595 to 1,136 s each on 16 vCPUs (AMD EPYC, Intel Xeon)."]}